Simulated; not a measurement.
{"formula": "ZnSnP2", "space_group": "I-42d", "property": "the optical frequencies, with the atoms that move in each", "method": {"name": "lattice dynamics at Γ, starting from the crystal as relaxed in revPBE", "program": "our DFT code", "run_in": "revPBE", "as_run": ["Our DFT code calculated the vibrations at Γ by perturbation theory in revPBE, for the relaxed crystal."], "in_general": "The harmonic frequencies at the zone centre of the primitive cell are calculated in the ground state's own method and magnetic order, for a metal or an insulator. They leave out the longitudinal shift, anharmonicity and the rest of the zone, so they can't show that a crystal is stable. Against 15 or more crystals' measurements, r²SCAN's and HSE06's highest frequency was typically 2 or 3% off, more if soft. Our DFT code gives the force constants, or VASP the forces on displaced atoms, from which our own scripts take them. The scripts impose the crystal's symmetry and the acoustic sum rule, and find the modes."}, "notes": ["Our DFT code calculated the vibrations at Γ by perturbation theory in revPBE, for the relaxed crystal."], "values": {"lowest_optical_vibration_at_Γ_in_cm⁻¹": 82, "highest_vibration_at_Γ_without_the_longitudinal_shift_in_cm⁻¹": 331}, "structure": {"cell": {"a": 5.744, "c": 11.509}, "sites": [["Zn", "4a", 0, 0, 0], ["Sn", "4b", 0, 0, 0.5], ["P", "8d", 0.2293, 0.25, 0.125]], "relaxed_in": "revPBE", "starting_structure": "a calculated one from the Materials Project"}, "notes_on_the_results": {"notes": ["Optical vibrations at Γ in cm⁻¹, each with the element that has the largest share of its kinetic energy: 82 (×2, 46% Sn), 95 (53% Zn), 98 (46% Sn), 109 (×2, 45% Zn), 163 (×2, 66% Zn), 190 (52% Zn), 281 (100% P), 284 (100% P), 289 (×2, 80% P), 295 (74% P), 303 (×2, 80% P), 313 (100% P), 313 (×2, 86% P), 328 (90% P), 331 (89% P). In a polar crystal these are the transverse frequencies.", "Each element's frequency in cm⁻¹, if one of its atoms moved in every primitive cell, all in step, with the other atoms held, as a root mean square over sites and directions: Zn 153, Sn 153 and P 285. The root mean square of all the frequencies at Γ, with the three acoustic ones as zero, is 228 cm⁻¹."]}, "run_times": {"this_calculation": ["Our DFT code, revPBE DFPT Γ-point phonons with their ground state (8 atoms, 200 k-points): 53 s on 16 vCPUs (Intel Xeon)."]}}